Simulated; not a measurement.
{"formula": "Ta2W4Mo", "space_group": "R-3m", "property": "electric field gradients and quadrupole couplings", "method": {"name": "r²SCAN", "program": "dft", "known_error": "In our tests on 74 crystals, 83 quadrupole couplings of various elements lay typically 10% from the measured ones, and within 25% four times in five, though small ones can be far off."}, "notes": ["The gradients are for atoms at rest. Vzz is the tensor's principal value of largest size. A coupling is the size of eQVzz/h, for the isotope's tabulated quadrupole moment Q (Stone, IAEA, INDC(NDS)-0833, 2021). A site's number counts its element's sites in the structure's order.", "Spin–orbit coupling is left out, which can move the gradients at and beside Ta and W. In our tests it moved some heavy elements' by next to nothing, and Bi's in Bi₂Se₃ by over half.", "We haven't compared a gradient at W1 with measurement, so the known error doesn't cover it."], "caution": "Some of these results are doubtful; see the notes after them.", "values": {"sites": {"Ta": {"Vzz_1e21_V_per_m2": null}, "W1": {"Vzz_1e21_V_per_m2": 3.75, "asymmetry": 0.0}, "W2": {"Vzz_1e21_V_per_m2": null}, "Mo": {"Vzz_1e21_V_per_m2": -1.51, "asymmetry": 0.0, "Vzz_axis": "along c (towards a neighbouring W)", "isotope": "95Mo", "quadrupole_coupling_size_MHz": 0.803, "highest_NQR_line_MHz": 0.241}}}, "structure": {"cell": {"a": 4.506, "c": 19.544}, "sites": [["Ta", "6c", 0, 0, 0.2864], ["W", "6c", 0, 0, 0.1413], ["W", "6c", 0, 0, 0.4314], ["Mo", "3a", 0, 0, 0]], "relaxed_in": "r²SCAN", "starting_structure": "a calculated one from the Alexandria database"}, "ground_state": {"method": "r²SCAN", "program": "dft", "energy_above_hull_meV_per_atom": 0, "magnetic_order": "none"}, "notes_on_the_results": {"notes": ["In 10²¹ V/m², Vzz comes out as −0.29 (asymmetry 0.00) at Ta and +0.1 (asymmetry 0.00) at W2. That isn't given as a value, since it changes much with the k-points.", "At Mo, a coarser mesh of k-points changes the gradient by 12%.", "By Löwdin's projections, Mo's d orbitals hold 5.40 electrons, and dxy + dx²−y² − (dxz + dyz)/2 − dz² is +0.09, with z along the axis of Vzz. These counts move charge from anions to cations, so they compare only between sites with like neighbours, and to about 0.03 electron. A positive imbalance makes Vzz more positive, but uneven p orbitals, which aren't counted, often outweigh it.", "At W1, a coarser mesh of k-points may change the gradient by up to a quarter, or by 0.04 × 10²¹ V/m² where it is small."]}, "run_times": {"this_property": ["r²SCAN single point with electric field gradients (7 atoms, 4,000 k-points): 10 s on 16 vCPUs (AMD EPYC).", "r²SCAN single point with electric field gradients (7 atoms, 1,568 k-points): 22 s on 4 vCPUs (AMD EPYC).", "r²SCAN single point (7 atoms, 864 k-points): 18 s on 4 vCPUs (AMD EPYC).", "Together these used 5.3 vCPU-minutes."]}}